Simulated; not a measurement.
{"formula": "Ca2Ir4GeAs3", "space_group": "P-4m2", "property": "electric field gradients and quadrupole couplings", "method": {"name": "r²SCAN", "program": "dft", "known_error": "These runs use's own PAW data, which differ from the ground state's."}, "notes": ["The gradients are for atoms at rest. Vzz is the tensor's principal value of largest size. A coupling is the size of eQVzz/h, for the isotope's tabulated quadrupole moment Q (Stone, IAEA, INDC(NDS)-0833, 2021). A site's number counts its element's sites in the structure's order.", "Spin–orbit coupling is left out, which can move the gradients at and beside Ir. In our tests it moved some heavy elements' by next to nothing, and Bi's in Bi₂Se₃ by over half."], "caution": "Some of these results are doubtful; see the notes after them.", "structure": {"cell": {"a": 4.192, "c": 10.175}, "sites": [["Ca", "2g", 0, 0.5, 0.2541], ["Ir", "1a", 0, 0, 0], ["Ir", "1b", 0.5, 0.5, 0], ["Ir", "2g", 0, 0.5, 0.6264], ["Ge", "1c", 0.5, 0.5, 0.5], ["As", "1d", 0, 0, 0.5], ["As", "2g", 0, 0.5, 0.8634]], "relaxed_in": "r²SCAN", "starting_structure": "a calculated one from the Alexandria database"}, "values": {"sites": {"Ca": {"Vzz_1e21_V_per_m2": 0.81, "asymmetry": 0.66, "isotope": "43Ca", "quadrupole_coupling_size_MHz": 0.797, "highest_NQR_line_MHz": 0.163}, "Ir1": {"Vzz_1e21_V_per_m2": -2.83, "asymmetry": 0.0, "Vzz_axis": "along c", "isotope": "191Ir", "quadrupole_coupling_size_MHz": 55.7, "highest_NQR_line_MHz": 27.9}, "Ir2": {"Vzz_1e21_V_per_m2": -0.42, "asymmetry": 0.0, "Vzz_axis": "along c", "isotope": "191Ir", "quadrupole_coupling_size_MHz": 8.32, "highest_NQR_line_MHz": 4.16}, "Ir3": {"Vzz_1e21_V_per_m2": 12.1, "asymmetry": 0.29, "Vzz_axis": "at right angles to c", "isotope": "191Ir", "quadrupole_coupling_size_MHz": 239, "highest_NQR_line_MHz": 121}, "Ge": {"Vzz_1e21_V_per_m2": -7.87, "asymmetry": 0.0, "isotope": "73Ge", "quadrupole_coupling_size_MHz": 37.3, "highest_NQR_line_MHz": 6.21}, "As1": {"Vzz_1e21_V_per_m2": -5.66, "asymmetry": 0.0, "isotope": "75As", "quadrupole_coupling_size_MHz": 42.5, "highest_NQR_line_MHz": 21.3}, "As2": {"Vzz_1e21_V_per_m2": -5.73, "asymmetry": 0.27, "isotope": "75As", "quadrupole_coupling_size_MHz": 43.1, "highest_NQR_line_MHz": 21.8}}}, "ground_state": {"method": "r²SCAN", "program": "dft", "energy_above_hull_meV_per_atom": 62, "magnetic_order": "none"}, "notes_on_the_results": {"notes": ["At Ir2, a coarser mesh of k-points changes the gradient by 12%.", "By Löwdin's projections in the DFT code, Ir1's d orbitals hold 8.13 electrons, and dxy + dx²−y² − (dxz + dyz)/2 − dz² is −0.23, with z along the axis of Vzz; Ir2's d orbitals hold 8.13 electrons, and dxy + dx²−y² − (dxz + dyz)/2 − dz² is −0.19, with z along the axis of Vzz; Ir3's d orbitals hold 8.17 electrons, and dxy + dx²−y² − (dxz + dyz)/2 − dz² is +0.05, with z along the axis of Vzz. These counts move charge from anions to cations, so they compare only between sites with like neighbours, and to about 0.03 electron. A positive imbalance makes Vzz more positive, but uneven p orbitals, which aren't counted, often outweigh it.", "The gradient at Ir1, Ir2 and Ir3 is less sure than the known error says.", "At Ca, Ge, As1 and As2, a coarser mesh of k-points may change the gradient by up to a quarter, or by 0.04 × 10²¹ V/m² where it is small."]}, "run_times": {"this_property": ["r²SCAN single point with electric field gradients (10 atoms, 2,250 k-points): 2.9 min on 4 vCPUs (Intel Xeon).", "r²SCAN single point with electric field gradients on a coarser k-mesh as a check (10 atoms, 1,024 k-points): 2.1 min on 4 vCPUs (Intel Xeon).", "r²SCAN single point (10 atoms, 486 k-points): 43 s on 4 vCPUs (AMD EPYC).", "Together these used 23 vCPU-minutes."]}}